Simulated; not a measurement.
{"title": "Os dissolved in ε-TaN", "series": ["Guests in ε-TaN, between the sites", "Guests in ε-TaN, on the N site", "Guests in ε-TaN, on the Ta site", "Os in conducting nitrides, between the sites", "Os in conducting nitrides, on a metal's site", "Os in conducting nitrides, on a non-metal's site"], "method": "Plane-wave PAW DFT in our DFT code, in a neutral periodic cell of the ideal crystal, of fixed size, at 0 K, with no zero-point energy or spin–orbit coupling. The learned potential PET-OMat-S 1.0 proposed starting structures, and gives none of the values. r²SCAN relaxed them with quicker settings: a 2×2×2 k-mesh, a smearing of 0.2 eV, coarser grids, larger cores for a host's late metals, and plane waves that fade out around 390 eV. r²SCAN's energies are single points at those structures, on a 5×4×4 mesh (interpolated from a coarser one) with that cutoff at 570 eV and a search for lower electronic and magnetic states, and are extrapolated from a smearing of 0.1 eV to none. PBEsol, RPBE and optB86b-vdW gave single points on the coarse mesh, with spin only where r²SCAN has moments and with those structures stretched to each one's own lattice, and take r²SCAN's correction for the mesh. Tantalum has 13 valence electrons.", "definitions": "A solution energy is that of putting one guest atom in the crystal, and is positive where that costs energy. The guest comes from hexagonal close-packed Os. A removed host atom goes to a reservoir at either of two limits. Each is where the host meets that pure element (body-centred cubic Ta; N₂ gas) or, if that comes first, where the other element's vacancies cost nothing. Each method has its own limits, which are named as in r²SCAN. These are outer bounds, which ignore antisites, the host's other compounds and any that the guest would form. A relaxation volume is by how much the defect would swell the crystal at a fixed shape (which the bulk modulus also assumes), from the cell's pressure. The strain energy is roughly what that swelling would take off the solution energy, and hasn't been taken off. A route's highest saddle includes the making of any vacancy, and so is its activation energy in equilibrium, along its easiest direction. Routes and sites that aren't listed aren't compared, and may be lower.", "known_errors": "These solution energies haven't been checked against measurements. Interstitials' barriers in compounds haven't been checked against measurements. In compounds, activation energies were on average 51% off the measured ones, and 9 of 10 were too high. That misses our mark for the values. In tests, a final mesh 1.6 times as dense moved 9 solution energies by 0.03 eV on average (0.9% of their size, and 0.06 eV at most). Cells of twice the size moved 15 solution energies by 0.05 eV on average (1.4% of their size, and 0.19 eV at most). VASP in our DFT code's place moved 9 solution energies by 0.01 eV on average (0.3% of their size, and 0.03 eV at most).", "doubts": ["Some of these results are doubtful; see the notes after them."], "host": {"name": "ε-TaN", "structure": "the hexagonal ε phase", "space_group": "P-62m (189)", "r²SCAN lattice constants, Å": [5.201, 5.201, 2.909], "r²SCAN bulk modulus, GPa": 324, "supercell": "270 sites, at least 14.55 Å from their images", "formation energy, eV per atom": {"r²SCAN": -1.35, "PBEsol": -1.34, "RPBE": -0.98, "optB86b-vdW": -1.34}, "r²SCAN mean Bader charges, e": {"Ta": 1.72, "N": -1.72}, "r²SCAN chemical potentials, in eV from the pure elements'": {"Ta-rich": {"Ta": 0.0, "N": -2.7}, "N-rich": {"Ta": -2.7, "N": 0.0}}}, "sites": {"on the Ta site": {"solution energy, eV": {"against pure Ta": {"r²SCAN": 4.14, "PBEsol": 4.05, "RPBE": 3.85, "optB86b-vdW": 3.97}, "Ta-rich": {"r²SCAN": 4.14, "PBEsol": 4.05, "RPBE": 3.85, "optB86b-vdW": 3.97}, "N-rich": {"r²SCAN": 1.44, "PBEsol": 1.36, "RPBE": 1.88, "optB86b-vdW": 1.29}}, "agreement": "r²SCAN, PBEsol, RPBE and optB86b-vdW put its value against pure Ta from 3.85 to 4.14 eV, a spread of 7% of r²SCAN's value.", "in r²SCAN": {"guest's nearest atoms' distances, Å": {"N": [2.06, 2.06, 2.06], "Ta": [2.46]}, "guest's Bader charge, e": 0.07, "guest's Bader volume, Å³": 17.6, "guest's moment, μB": 0.0, "relaxation volume, Å³": -0.3, "those distances in the perfect crystal, Å": {"N": [2.04, 2.04, 2.04]}, "guest's distance from the site, Å": 0.48, "largest move of a host atom, Å": 0.03, "strain energy of the fixed cell, eV": 0.0, "atoms around the guest (x y z from it, Å)": "N 2.01 0.00 -0.47; N -1.01 -1.74 -0.47; N -1.01 1.74 -0.47; Ta 0.00 0.00 2.46; Ta 2.60 1.49 0.96; Ta 2.60 -1.49 0.96; Ta -2.59 1.50 0.96; Ta -2.59 -1.50 0.96; Ta 0.00 3.00 0.96; Ta 0.00 -3.00 0.96; N 2.05 0.00 2.45; N -1.03 1.78 2.45; N -1.03 -1.78 2.45; N 1.58 2.74 -0.49; N 1.58 -2.74 -0.49; N -3.17 0.00 -0.49; Ta 0.00 0.00 -3.41", "each Wyckoff site's energy over the lowest, with the quicker settings, eV": [["1a", 0.0], ["2d", 0.66]]}}, "on the N site": {"solution energy, eV": {"against pure N": {"r²SCAN": 8.87, "PBEsol": 8.97, "RPBE": 7.8, "optB86b-vdW": 8.74}, "Ta-rich": {"r²SCAN": 6.17, "PBEsol": 6.28, "RPBE": 5.83, "optB86b-vdW": 6.06}, "N-rich": {"r²SCAN": 8.87, "PBEsol": 8.97, "RPBE": 7.8, "optB86b-vdW": 8.74}}, "agreement": "r²SCAN, PBEsol, RPBE and optB86b-vdW put its value against pure N from 7.80 to 8.97 eV, a spread of 13% of r²SCAN's value.", "in r²SCAN": {"guest's nearest atoms' distances, Å": {"Ta": [2.25, 2.35, 2.35, 2.69, 2.81, 2.81], "N": [2.26]}, "guest's Bader charge, e": -1.39, "guest's Bader volume, Å³": 19.6, "guest's moment, μB": 0.0, "relaxation volume, Å³": 16.9, "those distances in the perfect crystal, Å": {"Ta": [2.04, 2.16, 2.16, 2.16, 2.16]}, "guest's distance from the site, Å": 0.9, "largest move of a host atom, Å": 0.56, "strain energy of the fixed cell, eV": 0.09, "atoms around the guest (x y z from it, Å)": "Ta 0.99 -1.74 1.03; N -0.28 0.47 -2.20; Ta 0.95 2.01 -0.78; Ta -2.21 0.18 -0.78; Ta 0.76 -1.33 -2.21; Ta -1.83 0.13 2.13; Ta 0.80 1.65 2.13; N 2.43 1.48 0.75; N -2.50 -1.37 0.75; N 2.95 -1.36 0.77; N -0.31 -3.24 0.77; N 0.25 3.26 0.74; N -2.95 1.41 0.74; Ta 3.36 0.19 -0.70; Ta -1.86 -2.82 -0.70"}}, "added, as an interstitial": {"solution energy, eV": {"r²SCAN": 8.75, "PBEsol": 8.86, "RPBE": 8.22, "optB86b-vdW": 8.54}, "agreement": "r²SCAN, PBEsol, RPBE and optB86b-vdW put it from 8.22 to 8.86 eV, a spread of 7% of r²SCAN's value.", "in r²SCAN": {"form": "The guest lies off the sites, 0.94 Å from the nearest. Empty or shared site: N (0.9 Å from the guest). An atom of N (3.1 Å from the guest) lies off the sites, 1.99 Å from an atom of Ta.", "guest's nearest atoms' distances, Å": {"N": [2.24], "Ta": [2.25, 2.36, 2.36, 2.65, 2.87, 2.87]}, "guest's Bader charge, e": -1.36, "guest's Bader volume, Å³": 19.7, "guest's moment, μB": 0.0, "relaxation volume, Å³": 23.2, "atoms around the guest (x y z from it, Å)": "N -0.28 0.48 -2.17; Ta 0.98 -1.71 1.08; Ta 0.95 2.03 -0.74; Ta -2.23 0.18 -0.74; Ta 0.76 -1.32 -2.17; Ta 0.83 1.66 2.19; Ta -1.86 0.10 2.19; N 2.45 1.48 0.79; N -2.51 -1.38 0.79; N -1.14 1.98 2.15; N 2.95 -1.35 0.82; N -0.31 -3.23 0.82; N 0.29 3.32 0.72; N -3.03 1.40 0.72; Ta 3.36 0.20 -0.66; Ta -1.86 -2.81 -0.66", "strain energy of the fixed cell, eV": 0.18}}}, "compared": {"Ta-rich": {"lowest of these sites": {"r²SCAN": "Ta site", "PBEsol": "Ta site", "RPBE": "Ta site", "optB86b-vdW": "Ta site"}, "each route's highest saddle over the guest on its lowest site, eV": {"as an interstitial": {"r²SCAN": 7.5, "PBEsol": 7.23, "RPBE": 7.09, "optB86b-vdW": 7.14}, "by Ta vacancies": {"r²SCAN": 6.12, "PBEsol": 6.41, "RPBE": 5.19, "optB86b-vdW": 6.19}}, "lowest of these routes": {"r²SCAN": "by Ta vacancies", "PBEsol": "by Ta vacancies", "RPBE": "by Ta vacancies", "optB86b-vdW": "by Ta vacancies"}}, "N-rich": {"lowest of these sites": {"r²SCAN": "Ta site", "PBEsol": "Ta site", "RPBE": "Ta site", "optB86b-vdW": "Ta site"}, "each route's highest saddle over the guest on its lowest site, or in a pair with a vacancy where that lies lower, eV": {"as an interstitial": {"r²SCAN": 10.42, "PBEsol": 9.94, "RPBE": 9.13, "optB86b-vdW": 9.95}, "by Ta vacancies": {"r²SCAN": 3.64, "PBEsol": 3.75, "RPBE": 3.3, "optB86b-vdW": 3.64}}, "such a pair's depth under the lowest site, with its vacancy paid for and with no clusters, eV": {"on Ta sites": {"r²SCAN": 0.22, "PBEsol": 0.03, "RPBE": 0.08, "optB86b-vdW": 0.13}}, "lowest of these routes": {"r²SCAN": "by Ta vacancies", "PBEsol": "by Ta vacancies", "RPBE": "by Ta vacancies", "optB86b-vdW": "by Ta vacancies"}}}, "notes_on_the_results": {"doubts": ["The route as an interstitial has doubts, which its own record lists.", "The route by Ta vacancies has doubts, which its own record lists."]}, "run_times": ["r²SCAN relaxation of the perfect supercell, in our DFT code (270 atoms): 568 s on 16 vCPUs (AMD EPYC).", "r²SCAN single points at the full cutoff, on the fine mesh with a search for lower electronic states, and on the coarse mesh, in our DFT code, 7 runs (270 to 271 atoms): 78 to 197 s each on one H100.", "single points in PBEsol, RPBE, optB86b-vdW, in our DFT code (270 atoms): 3,895 s on 16 vCPUs (Intel Xeon).", "relaxations of a reference crystal or molecule in each functional, in our DFT code, 8 runs (1 to 6 atoms): 7 to 68 s each on 8 vCPUs (AMD EPYC, Intel Xeon).", "a search for single sites' forms with the learned potential PET-OMat-S 1.0, which only proposes structures, 2 runs (270 atoms): 397 to 429 s each on 4 vCPUs (AMD EPYC).", "r²SCAN relaxations of one site, in our DFT code, 2 runs (270 atoms): 1,377 to 2,321 s each on 16 vCPUs (AMD EPYC 9755, Intel Xeon 6975P-C).", "single points in PBEsol, RPBE, optB86b-vdW, in our DFT code, 3 runs (270 to 271 atoms): 24 to 119 s each on one H100.", "a search for forms and paths with the learned potential PET-OMat-S 1.0, which only proposes structures (271 atoms): 3,484 s on 8 vCPUs (Intel Xeon).", "a stretch of the search for the lowest path, which is many r²SCAN relaxations and elastic bands, in our DFT code (271 atoms): 1,522 s on one H100."]}